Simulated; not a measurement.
{"film": "amorphous In–Ga–Zn oxide (In:Ga:Zn = 5:1:6)", "defect": "one added F", "series": "Added F atoms in amorphous In–Ga–Zn oxide (In:Ga:Zn = 5:1:6), from site to site", "method": "Plane-wave PAW DFT in our DFT code, at the one k-point (¼, ¼, ¼) and at the film's own fixed lattice. r²SCAN found the structures, with the middle of a smooth cutoff at 330 eV in the searches and then at 540 eV. HSE06, DD-PBE0 and HISS are single points at those structures, at 510 eV. DD-PBE0 has 1/ε∞ = 0.256 of exact exchange, by the film's calculated ε∞, and HISS is a double range-separated hybrid. An even number of electrons was relaxed without spin, and then tested for a lower magnetic state in r²SCAN, but not in the hybrids. \"HSE06, relaxed\" is no single point, but has each structure converged again in HSE06. At each charge DFT relaxed starting structures about the site. Where a first round of those gave a form of the wanted sort, with an even number of electrons, a learned potential proposed more. The lowest form of that sort was taken, which needn't be the lowest in the cell. Where hops were searched, it then settled, step by step, into any lower minimum that it reaches with its charge kept, either over less than 0.2 eV or, if that minimum is no hop away, by a way no higher than its lowest hop. The film wasn't annealed about it. Only the ion F⁻ was searched, between the film's atoms or in the place of an O that it pushes out. The first starts lay within about 3.5 Å of the chosen O, and were followed wherever they relaxed to. A formation energy has the Fermi level at the same method's conduction edge, counts F from ½F₂ at rest, and has Kumagai and Oba's correction for a charge's images. The edges are from a 2×2×2 mesh through Γ. Electrons that spread over more than a quarter of the atoms are the band's, and give no value. Atoms' charges and spins, lengths and harmonic wavenumbers are r²SCAN's, the last with all but the defect's own atoms held. A free energy adds the ideal gases, those atoms' modes and an O₂'s spin states, less the chosen O's three modes for each O of the film that those atoms include or replace, and no other change in the film's vibrations or edges. To see whether the glass itself had relaxed, each of r²SCAN's forms was undone and relaxed, which can miss a gain. A form one hop away wasn't, and may include one. It's the end of a hop that was recorded, and others may end lower. In, Ga and Zn count as bonded to O, F or N within 2.65, 2.35 and 2.5 Å, and to Cl within 0.35 more. Two anions are bonded within 2.1 Å, or 2.3 with Cl. A metal's count of O leaves out an added O₂. Its bond to O is broken or made if it passes that length by 0.15 Å on both sides. Coordinates are in Å from the middle of the defect's anions, or from the O that has most of a lone hole, as are a form's distances to the chosen site and to other forms. The film's change leaves out any atom that is added or taken out, with its bonds.", "film's_making": "The film is modelled by 7 cubic, periodic and stoichiometric cells of 162 atoms, with no surface and no hydrogen of their own. A learned potential cooled each from a melt, at 10 K/ps from 1,900 to 700 K, at no pressure. 1 more of this film's cells was dropped for beginning to crystallise. r²SCAN relaxed the cells to zero pressure, though a cube keeps a shear stress of about 1 GPa, and aged them: it put a vacancy (neutral, and +2) or a proton at each O, or a hydride beside each metal atom, relaxed, undid that and relaxed again, and kept any form that was over 0.04 eV lower with no O–O or metal–metal bond. A wider search can still find lower ones. A sputtered or ALD film isn't made so, and its structure may differ.", "known_errors": "At 30 sites of ten such defects in three compositions, r²SCAN's search was repeated with up to twice the starts and other random shakes. Of their 55 forms, 51 kept their energy within 0.05 eV. The other four differed by 0.3 to 0.5 eV (20 to 35% of r²SCAN's mean gap), two each way, so a search can miss a lower form. In cells four times as large, relaxed again in r²SCAN at the lower cutoff and with no new search, 55 formation energies moved by 0.13 eV, and 39 levels by 0.12 (root mean squares; both about 9% of that gap). Those of charged added O, of two holes and of two trapped electrons moved by up to 0.5. At the same structures, 16 r²SCAN levels differed in VASP by 0.04 eV, and 47 formation energies by 0.08 (root mean squares; 3 and 6% of that gap).", "lab_check": "No energy or level of this defect in an amorphous film was compared with a measurement, so those and their trends with composition are unchecked. In crystals, the enthalpies of making ZnF₂ and GaF₃ from their metals' oxides and F₂, with O₂ given off, were compared with measured ones, at 298 K and with r²SCAN's harmonic modes. HSE06's were 2.5% off (0.05 eV for each F; a root mean square), within our bar of 0.2 eV, r²SCAN's and DD-PBE0's 3%, and HISS's 6%. HSE06's gap of amorphous InGaZnO₄ is 21% under measured ones, and DD-PBE0's and HISS's are 8 to 9% over.", "cell": {"atoms": "In30 Ga6 Zn36 O90", "side_Å": 12.78, "film's_density_g/cm³": 6.14}, "site": "cell 3, site 97, an O that was chosen at random, apart from its cell's others", "cell's_gap_eV": {"r²SCAN": 0.97, "HSE06": 2.08, "DD-PBE0": 2.82, "HISS": 2.95, "HSE06, relaxed": 2.13}, "calculated_static_permittivity_in_the_correction": 13.6, "charges": [{"charge": "−1", "starting_structures": "54", "it_is": "a fluoride ion", "its_anions": [{"atom": "F", "its_metals_(and_how_many_O_each_has)": "Zn at 1.95 Å (3 O), Zn at 1.97 Å (3 O)", "Bader_charge_e": -0.79}], "from_the_chosen_site_Å": 5.77, "film's_change": {"furthest_move": "O by 1.63 Å", "move_over_0.5_Å": "8 O, 3 Zn and 3 In", "bonds_broken": "2 In–O and 5 Zn–O", "bonds_made": "5 In–O and 4 Zn–O"}, "atoms_within_3.5_Å_xyz": "F 0.00 0.00 0.00; Zn -0.85 1.38 -1.09; Zn 1.21 -0.15 1.55; Zn -1.21 -1.76 -1.41; O 0.69 -1.70 -2.03; O 1.69 -2.07 1.13; O 0.75 1.56 2.40; O -0.86 2.96 0.03; Zn 0.87 2.92 0.92; O -2.77 -1.59 -0.11; O 1.79 2.64 -0.83; Zn 0.76 -0.09 -3.21; O -2.60 1.18 -1.76; O -0.34 1.57 -3.01; O -2.96 1.07 1.36; In 2.56 -2.14 -1.03", "its_own_atoms'_wavenumbers_cm⁻¹": [423, 239, 118], "formation_energy_eV": {"r²SCAN": -3.07, "HSE06": -2.84, "DD-PBE0": -3.18, "HISS": -3.29, "HSE06, relaxed": -2.86}, "of_which_the_images'_correction_in_r²SCAN_eV": 0.08, "to_add_for_a_free_energy_eV": {"against": "1 bar of F₂"}}], "notes": ["At charge −1, this is the form into which it settled while its hops were searched, 0.05 eV under the first search's lowest in r²SCAN.", "At charge −1, the film doesn't go back once the defect is undone, but in r²SCAN stays 0.14 eV over where it began."], "note_on_the_runs": "A run of rough relaxations has up to four, with the time of all and the steps of the longest.", "run_times": ["rough r²SCAN relaxations of a search, in our DFT code, 18 runs (162 to 163 atoms): 116 to 2,189 s each on 4 vCPUs (AMD EPYC, Intel Xeon).", "relaxations with a learned potential, and not DFT (163 atoms): 6 s on one shared H100.", "r²SCAN relaxation and single point, in our DFT code, 4 runs (162 to 163 atoms): 151 to 486 s each on 8 vCPUs (AMD EPYC, Intel Xeon).", "single points in HSE06, DD-PBE0, HISS, with the search for lower states, in our DFT code, 2 runs (163 atoms): 39 to 70 s each on one H100.", "HSE06 relaxation and single point, in our DFT code, 2 runs (163 atoms): 25 to 32 s each on one H100.", "r²SCAN force constants by finite differences, in our DFT code, 3 runs (162 to 163 atoms): 206 to 469 s each on 8 vCPUs (AMD EPYC, Intel Xeon).", "the molecule F₂ in each method, with its modes, in our DFT code (2 atoms): 209 s on 8 vCPUs (AMD EPYC 9755).", "rough r²SCAN relaxations of a search, in our DFT code (162 atoms): 49 s on 8 vCPUs (AMD EPYC).", "r²SCAN relaxation and single point, in our DFT code (162 atoms): 16 s on one H200.", "single points in HSE06, DD-PBE0, HISS, with the search for lower states, in our DFT code (162 atoms): 36 s on one H200.", "HSE06 relaxation and single point, in our DFT code (162 atoms): 24 s on one H200.", "single points in r²SCAN, HSE06, DD-PBE0, HISS, with the search for lower states, in our DFT code (162 atoms): 139 s on one H200.", "single points in HSE06, with the search for lower states, in our DFT code (162 atoms): 37 s on one H200."]}